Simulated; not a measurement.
{"series": "Ions by the loss of X from Ir(OH)X, in the gas", "what_changes": "the ligand X", "about": "These values are gathered from the members' own records, and the series may have further members that aren't given here. A pair of members is compared in the methods that have both. The methods disagree on it if two put it in opposite orders, each by more than any stated margin, and it's otherwise too close to tell if one is within that margin. Signs are counted likewise. A percentage is null where the mean size is within the margin. Agreement between methods doesn't show that they're right.", "quantities": [{"quantity": "the threshold at 0 K of dissociative attachment, with the electron on what is lost, in eV", "methods_and_checks": ["A threshold is the least energy that an electron has to bring for the parts at rest, with no barrier or resonance calculated, and a negative one means that the step gives out energy. Single points in PySCF, in a triple-zeta basis with diffuse functions (quadruple zeta for CCSD(T)), on ωB97X-D3(BJ) structures, with a shared spin–orbit shift and, unless the value is vertical, zero-point energy. A member may never have been made. Each ion has the lowest form that any start reached. Other isomers weren't searched for, and may lie lower. Thresholds of attachment aren't checked against measurements."], "members": [{"member": "e⁻ + IrCl(OH) → Ir(OH) + Cl⁻ (X = Cl)", "ωB97M-V": 0.44, "PBE0-D3(BJ)": 0.55, "r²SCAN-D4": 0.63, "B2GP-PLYP-D3(BJ)": 0.45, "CCSD(T)": 0.44}, {"member": "e⁻ + Ir(OH)2 → Ir(OH) + OH⁻ (X = OH, hydroxo)", "note": "The quartet of Ir(OH)2 lies too close to its doublet to be sure of its spin. In ωB97M-V, Ir(OH)2 is a mixture of spins (⟨S²⟩ is 0.94, against 0.75 for a pure doublet), and no energy is corrected for that.", "ωB97M-V": 2.21, "PBE0-D3(BJ)": 2.36, "r²SCAN-D4": 2.51, "B2GP-PLYP-D3(BJ)": 2.17, "CCSD(T)": 2.23}], "agreement": {"margin": 0.05, "all methods": {"on_each_member's_sign": {"agree": 2, "disagree": 0}, "on_each_pair's_order": {"agree": 1, "disagree": 0}}, "PBE0-D3(BJ) against ωB97M-V": {"on_each_member's_sign": {"agree": 2, "disagree": 0}, "on_each_pair's_order": {"agree": 1, "disagree": 0}, "mean_difference": 0.13, "mean_absolute_difference_as_percent_of_the_mean_size": 9.8, "mean_absolute_difference_in_changes_between_members_as_percent_of_their_mean_size": 2.3}, "r²SCAN-D4 against ωB97M-V": {"on_each_member's_sign": {"agree": 2, "disagree": 0}, "on_each_pair's_order": {"agree": 1, "disagree": 0}, "mean_difference": 0.245, "mean_absolute_difference_as_percent_of_the_mean_size": 18.5, "mean_absolute_difference_in_changes_between_members_as_percent_of_their_mean_size": 6.2}, "B2GP-PLYP-D3(BJ) against ωB97M-V": {"on_each_member's_sign": {"agree": 2, "disagree": 0}, "on_each_pair's_order": {"agree": 1, "disagree": 0}, "mean_difference": -0.015, "mean_absolute_difference_as_percent_of_the_mean_size": 1.9, "mean_absolute_difference_in_changes_between_members_as_percent_of_their_mean_size": 2.8}, "CCSD(T) against ωB97M-V": {"on_each_member's_sign": {"agree": 2, "disagree": 0}, "on_each_pair's_order": {"agree": 1, "disagree": 0}, "mean_difference": 0.01, "mean_absolute_difference_as_percent_of_the_mean_size": 0.8, "mean_absolute_difference_in_changes_between_members_as_percent_of_their_mean_size": 1.1}}}, {"quantity": "the threshold at 0 K of dissociative ionisation, in eV", "methods_and_checks": ["A threshold is the least energy that an electron has to bring for the parts at rest, with no barrier or resonance calculated, and a negative one means that the step gives out energy. Single points in PySCF, in a triple-zeta basis with diffuse functions (quadruple zeta for CCSD(T)), on ωB97X-D3(BJ) structures, with a shared spin–orbit shift and, unless the value is vertical, zero-point energy. A member may never have been made. Each ion has the lowest form that any start reached. Other isomers weren't searched for, and may lie lower. The check that follows covers only the members that are marked as within it. On 16 measured thresholds of dissociative ionisation (of halomethanes, three hydrides and three carbonyls), ωB97M-V is off by a mean of 0.25 eV (2.1%), which passes the limit of 3% that was set beforehand, as do its trends."], "members": [{"member": "e⁻ + IrCl(OH) → Ir(OH)⁺ + Cl + 2 e⁻ (X = Cl)", "ωB97M-V": 12.73, "PBE0-D3(BJ)": 12.71, "r²SCAN-D4": 12.93, "B2GP-PLYP-D3(BJ)": 12.68, "CCSD(T)": 12.73}, {"member": "e⁻ + Ir(OH)2 → Ir(OH)⁺ + OH + 2 e⁻ (X = OH, hydroxo)", "note": "The quartet of Ir(OH)2 lies too close to its doublet to be sure of its spin. In ωB97M-V, Ir(OH)2 is a mixture of spins (⟨S²⟩ is 0.94, against 0.75 for a pure doublet), and no energy is corrected for that.", "ωB97M-V": 12.62, "PBE0-D3(BJ)": 12.58, "r²SCAN-D4": 12.85, "B2GP-PLYP-D3(BJ)": 12.64, "CCSD(T)": 12.77}], "agreement": {"margin": 0.05, "all methods": {"on_each_member's_sign": {"agree": 2, "disagree": 0}, "on_each_pair's_order": {"agree": 0, "disagree": 0, "too_close_to_tell": 1}}, "PBE0-D3(BJ) against ωB97M-V": {"on_each_member's_sign": {"agree": 2, "disagree": 0}, "on_each_pair's_order": {"agree": 1, "disagree": 0}, "mean_difference": -0.03, "mean_absolute_difference_as_percent_of_the_mean_size": 0.2, "mean_absolute_difference_in_changes_between_members_as_percent_of_their_mean_size": 18.2}, "r²SCAN-D4 against ωB97M-V": {"on_each_member's_sign": {"agree": 2, "disagree": 0}, "on_each_pair's_order": {"agree": 1, "disagree": 0}, "mean_difference": 0.215, "mean_absolute_difference_as_percent_of_the_mean_size": 1.7, "mean_absolute_difference_in_changes_between_members_as_percent_of_their_mean_size": 27.3}, "B2GP-PLYP-D3(BJ) against ωB97M-V": {"on_each_member's_sign": {"agree": 2, "disagree": 0}, "on_each_pair's_order": {"agree": 0, "disagree": 0, "too_close_to_tell": 1}, "mean_difference": -0.015, "mean_absolute_difference_as_percent_of_the_mean_size": 0.3, "mean_absolute_difference_in_changes_between_members_as_percent_of_their_mean_size": 63.6}, "CCSD(T) against ωB97M-V": {"on_each_member's_sign": {"agree": 2, "disagree": 0}, "on_each_pair's_order": {"agree": 0, "disagree": 0, "too_close_to_tell": 1}, "mean_difference": 0.075, "mean_absolute_difference_as_percent_of_the_mean_size": 0.6, "mean_absolute_difference_in_changes_between_members_as_percent_of_their_mean_size": 136.4}}}, {"quantity": "the threshold at 0 K of dissociative attachment, with the electron on what remains, in eV", "methods_and_checks": ["A threshold is the least energy that an electron has to bring for the parts at rest, with no barrier or resonance calculated, and a negative one means that the step gives out energy. Single points in PySCF, in a triple-zeta basis with diffuse functions (quadruple zeta for CCSD(T)), on ωB97X-D3(BJ) structures, with a shared spin–orbit shift and, unless the value is vertical, zero-point energy. A member may never have been made. Each ion has the lowest form that any start reached. Other isomers weren't searched for, and may lie lower. Thresholds of attachment aren't checked against measurements."], "members": [{"member": "e⁻ + IrCl(OH) → Ir(OH)⁻ + Cl (X = Cl)", "note": "The doublet of Ir(OH)⁻ lies too close to its quartet to be sure of its spin.", "ωB97M-V": 2.86, "PBE0-D3(BJ)": 2.84, "r²SCAN-D4": 2.89, "B2GP-PLYP-D3(BJ)": 2.71, "CCSD(T)": 2.59}, {"member": "e⁻ + Ir(OH)2 → Ir(OH)⁻ + OH (X = OH, hydroxo)", "note": "The quartet of Ir(OH)2 lies too close to its doublet to be sure of its spin. In ωB97M-V, Ir(OH)2 is a mixture of spins (⟨S²⟩ is 0.94, against 0.75 for a pure doublet), and no energy is corrected for that. Its own record has more doubts.", "ωB97M-V": 2.75, "PBE0-D3(BJ)": 2.7, "r²SCAN-D4": 2.81, "B2GP-PLYP-D3(BJ)": 2.67, "CCSD(T)": 2.63}], "agreement": {"margin": 0.05, "all methods": {"on_each_member's_sign": {"agree": 2, "disagree": 0}, "on_each_pair's_order": {"agree": 0, "disagree": 0, "too_close_to_tell": 1}}, "PBE0-D3(BJ) against ωB97M-V": {"on_each_member's_sign": {"agree": 2, "disagree": 0}, "on_each_pair's_order": {"agree": 1, "disagree": 0}, "mean_difference": -0.035, "mean_absolute_difference_as_percent_of_the_mean_size": 1.2, "mean_absolute_difference_in_changes_between_members_as_percent_of_their_mean_size": 27.3}, "r²SCAN-D4 against ωB97M-V": {"on_each_member's_sign": {"agree": 2, "disagree": 0}, "on_each_pair's_order": {"agree": 1, "disagree": 0}, "mean_difference": 0.045, "mean_absolute_difference_as_percent_of_the_mean_size": 1.6, "mean_absolute_difference_in_changes_between_members_as_percent_of_their_mean_size": 27.3}, "B2GP-PLYP-D3(BJ) against ωB97M-V": {"on_each_member's_sign": {"agree": 2, "disagree": 0}, "on_each_pair's_order": {"agree": 0, "disagree": 0, "too_close_to_tell": 1}, "mean_difference": -0.115, "mean_absolute_difference_as_percent_of_the_mean_size": 4.1, "mean_absolute_difference_in_changes_between_members_as_percent_of_their_mean_size": 63.6}, "CCSD(T) against ωB97M-V": {"on_each_member's_sign": {"agree": 2, "disagree": 0}, "on_each_pair's_order": {"agree": 0, "disagree": 0, "too_close_to_tell": 1}, "mean_difference": -0.195, "mean_absolute_difference_as_percent_of_the_mean_size": 7.0, "mean_absolute_difference_in_changes_between_members_as_percent_of_their_mean_size": 136.4}}}]}